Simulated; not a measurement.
{"formula": "ZnCr2S4", "space_group": "Fd-3m", "property": "the elastic constants, and the bulk, shear and Young's moduli", "method": {"name": "small strains, starting from the crystal as relaxed in r²SCAN", "program": "VASP 6.6.1", "run_in": "r²SCAN", "as_run": ["VASP strained the relaxed crystal, in r²SCAN."], "in_general": "The cell is strained slightly along each independent direction, its atoms are relaxed, and the elastic constants are read from the stresses, in the ground state's own method and magnetic order. The moduli are Hill's means for a dense polycrystal at 0 K. They say how a perfect crystal gives at first, and nothing of when it yields or breaks. Our DFT code, VASP or ABINIT gives the forces and stresses, and our own scripts fit the constants to them. Outside our DFT code they also relax the atoms, and they correct VASP's stress for its cutoff."}, "notes": ["VASP strained the relaxed crystal, in r²SCAN."], "values": {"bulk_modulus_in_GPa": 96, "shear_modulus_in_GPa": 47, "Young's_modulus_in_GPa": 121}, "structure": {"origin_choice": 2, "cell": {"a": 10.006}, "sites": [["Zn", "8a", 0.125, 0.125, 0.125], ["Cr", "16d", 0.5, 0.5, 0.5], ["S", "32e", 0.2596, 0.2596, 0.2596]], "relaxed_in": "r²SCAN", "starting_structure": "a measured one from the Crystallography Open Database"}, "notes_on_the_results": {"notes": ["Elastic constants in GPa (atoms relaxed under strains of about 1%): C₁₁ = 144, C₁₂ = 71.6, C₄₄ = 55.9.", "A polycrystal, by Hill's mean: bulk modulus 95.9 GPa, shear modulus 47.1 GPa, Young's modulus 121 GPa, Poisson's ratio 0.29."]}, "run_times": {"this_calculation": ["The learned potential PET-OMat, finite-difference Hessian to precondition DFT's relaxation, 3 runs (14 atoms): 7 to 10 s each on 4 vCPUs (Intel Xeon), summing to 25 s.", "VASP, r²SCAN relaxation in a fixed cell for the elastic constants, 3 runs (14 atoms, 6×6×6 k-mesh, spin-polarised): from 8.4 min (2 steps) to 42 min (3 steps) on 16 vCPUs (Intel Xeon), summing to 89 min.", "Together these used 24 vCPU-hours."]}}